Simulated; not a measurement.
{"formula": "Ag3PSe4", "space_group": "Pmn2_1", "property": "surface energy and band edges", "of": {"face": "(1 1 0)", "termination": "Ag, with AgSe2 at 0.47 Å beneath it as cut"}, "method": {"name": "r²SCAN on a slab", "program": "dft"}, "notes": ["The cut breaks 8.3 Ag–Se (2.60 to 2.76 Å) and 5.5 Ag–Ag (3.12 to 3.25 Å) bonds per nm², for the two new faces together.", "The slab is bare and stoichiometric. A learned potential (PET-OMat) chose its cut and starting positions, from which r²SCAN relaxed it, with its middle held.", "The remaining notes are on the crystal's structure and ground state.", "r²SCAN puts Cu's and Ag's filled d levels too high, so such a compound's gap is typically 0.6 to 1.1 eV too narrow, and can close."], "caution": "Some of these results are doubtful; see the notes after them.", "structure": {"cell": {"a": 7.957, "b": 7.346, "c": 6.675}, "sites": [["Ag", "2a", 0, 0.1626, 0], ["Ag", "4b", 0.2045, 0.2793, 0.3771], ["P", "2a", 0, 0.7986, 0.4069], ["Se", "2a", 0, 0.0644, 0.5688], ["Se", "2a", 0, 0.811, 0.0736], ["Se", "4b", 0.225, 0.6372, 0.5024]], "relaxed_in": "r²SCAN", "starting_structure": "a calculated one from the Materials Project", "slab": {"atoms": 48, "thickness_A": 16.2, "surface_cell": {"a": 6.67, "b": 10.83, "gamma": 90.0}}}, "values": {"surface_energy_J_per_m2": null, "ionisation_energy_eV": null, "electron_affinity_eV": null}, "ground_state": {"method": "r²SCAN", "program": "dft", "energy_above_hull_meV_per_atom": 2, "magnetic_order": "none"}, "notes_on_the_results": {"notes": ["More than 3.5 Å below the face, neighbouring atoms move 0.7 Å against each other as the slab relaxes, so it may no longer be a piece of this crystal. So its figures are unreliable, and none is given as a value.", "The remaining notes are on the crystal's structure and ground state.", "The crystal's relaxation moved far from the starting structure."], "on_the_method": {"known_error": "None applies, since it gives no value."}}, "run_times": {"this_property": ["The learned potential PET-OMat, first guess at the structure, which DFT may not use (16 atoms): 11 s on 4 vCPUs (Intel Xeon).", "The learned potential PET-OMat, screening and relaxations of candidate slabs, 3 runs (at most 128 atoms): from 57 s (1 face) to 6.2 min (12 faces) on 16 vCPUs (AMD EPYC), summing to 8.5 min.", "r²SCAN relaxation in a fixed cell, 5 runs (12 k-points, cell with vacuum): from 2.8 min (32 atoms, 6 steps) to 15 min (48 atoms, 8 steps) on 16 vCPUs, summing to 34 min.", "r²SCAN single point, 5 runs (cell with vacuum): from 38 s (32 atoms, 15 k-points) to 4.6 min (48 atoms, 15 k-points) on 16 vCPUs, summing to 9.3 min.", "r²SCAN single point, 4 runs: from 69 s (16 atoms, 100 k-points) to 3.9 min (32 atoms, 9 k-points, cell with vacuum) on 4 vCPUs (Intel Xeon), summing to 7.7 min.", "r²SCAN single point with band energies, 2 runs (48 atoms, cell with vacuum): 3.8 min (15 k-points, bands at 14 k-points) and 4.3 min (20 k-points, bands at 16 k-points) on 16 vCPUs (AMD EPYC).", "r²SCAN single point with band energies (16 atoms, 54 k-points, bands at 1 k-point): 51 s on 4 vCPUs (Intel Xeon).", "HSE06 single point with band energies (16 atoms, 54 k-points, bands at 1 k-point): 7.9 min on 16 vCPUs (AMD EPYC).", "HSE06 single point (32 atoms, 9 k-points, cell with vacuum): 7.2 min on 16 vCPUs (AMD EPYC).", "Together these used 21 vCPU-hours.", "These runs were for 3 cuts of its faces together."]}}